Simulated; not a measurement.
{"property": "binding energies and charge levels of a defect pair", "host": "wurtzite ZnO", "formula": "ZnO", "space_group": "P6_3mc", "defect": "Cu on a site of Zn next to Ga on a site of Zn", "symbol": "Cu_Zn–Ga_Zn", "method": "The defects' values and the gaps are calculated by DFT, and not measured. The main ones are the hybrid HSE06's, with PBE0's and r²SCAN's beside them where those were obtained. The program is the DFT code, a plane-wave PAW code, at 420 eV, with one mean-value k-point in each supercell. In every functional the cell is held at r²SCAN's lattice, and the host's sites and the distances between them are r²SCAN's. At each charge r²SCAN relaxed many starts in the small cell (sites, bonds made or broken, spins and random moves), and the best of those in the main cell. HSE06 then relaxed the best few at the charges that might be stable, with further starts where a carrier might settle on one atom. PBE0, whose gap is wider, relaxed HSE06's lowest states again. Charged cells have Kumagai and Oba's correction (Phys. Rev. B 89, 195205), by our own code, with the static permittivity. Band edges are the perfect crystal's in the same functional, a hybrid's from a coarse mesh plus r²SCAN's change to a fine one, and they aren't shifted to the measured gap. As a check of the size, r²SCAN's lowest structures were relaxed again in the large cell. There is no spin–orbit coupling, dispersion term or vibrational energy. Each run's spin is collinear and fixed. Open shells with no net spin were tried only on dangling bonds in a covalent crystal, or where some moments had turned over by themselves. Holes on separate anions were mostly tried only with parallel spins, so their net spin is undecided.", "known_error": "Against 60 measured levels of pairs, most of them in Si and none a deep one in an oxide, this method's HSE06 missed by 0.09 eV on average and by at most 0.42, so close levels or spins may be in the wrong order, and 14 of the 60 came out metastable or at or beyond a band's edge. Against 18 measured binding energies HSE06 missed by 0.21 eV on average and by at most 0.74, nearly always binding too strongly. Other functionals' values weren't checked against measurements. Levels in wide-gap oxides and nitrides are probably less sure, since they move with the share of exact exchange. The large cell moved about 95% of r²SCAN's levels and bindings by 0.09 eV or less, though it tends to move a layered host's further. Searching 61 defects again, with three times the random moves, found a lower state in HSE06 for 5 of them, by 0.2 to 0.5 eV, and at 7 of 183 stable charges.", "definitions": "The two parts are nearest neighbours of their kinds of site, and an interstitial lies beside its partner or on an atom beside it. A binding energy is the separate parts' energy less the pair's, so it's positive where they attract. At a fixed charge the parts share it in the cheapest way that their counted states allow, which may leave a hole (h⁺) or an electron (e⁻) to the crystal. At a given Fermi level each has its own stable charge, and electrons come and go at that level. A neutral defect is the lowest of its neutral state and its charged ones with their carriers given to the crystal, at the band's edge or self-trapped. Each charge has the lowest sites, shape and spin that were found for it, so a level may join states on unlike sites. Levels are thermodynamic. Stable charges, structures and unlabelled values are HSE06's. A level at or just beyond an edge is of a localised state, and may lie inside the real gap, above all where HSE06's is too narrow. Another functional's values are for the same charges, from its own valence band, and may lie outside its own gap. They're left out where no such state was obtained in it, or its lowest isn't counted. A state isn't counted if a carrier has over 30% of its weight spread on the far half of the atoms, so shallow, hydrogen-like levels are missing, and such a donor or acceptor shows as charged across the gap. Nor is one in which the host breaks down at an extreme charge, by joining its anions with more holes than the parts bring or by further atoms leaving their sites, though most that have a milder charge's shape do count, as do most pairs with v_O at +2. Such states weren't searched in full. A state's energy is its cell's less the perfect cell's, with its electrons exchanged at the valence band's top and no reservoir for its atoms. Its nearest atoms are in Å from its middle. An atom's moment is the spin in its share of the cell, which can be a neighbour's dangling bond's. A small v is a vacancy.", "notes_with_values_in_HSE06_unless_they_name_another_method": [], "band_gap_eV": {"HSE06": 2.53, "PBE0": 3.21, "r2SCAN": 1.24}, "binding_energies": {"at_fixed_charge": [{"reaction": "Cu_Zn(0) + Ga_Zn(+1) → Cu_Zn–Ga_Zn(+1)", "binding_eV": {"HSE06": 0.08, "PBE0": 0.08, "r2SCAN": 0.11, "r2SCAN_in_the_large_cell": 0.11}}, {"reaction": "Cu_Zn(0) + Ga_Zn(+1) + e⁻ → Cu_Zn–Ga_Zn(0)", "binding_eV": {"HSE06": 0.33}}], "by_fermi_level_in_HSE06": [{"fermi_level": "the valence band's top", "reaction": "Cu_Zn(+1) + Ga_Zn(+1) + e⁻ → Cu_Zn–Ga_Zn(+1)", "binding_eV": {"HSE06": -0.11}}, {"fermi_level": "mid-gap", "reaction": "Cu_Zn(0) + Ga_Zn(+1) → Cu_Zn–Ga_Zn(+1)", "binding_eV": {"HSE06": 0.08}}, {"fermi_level": "the conduction band's bottom", "reaction": "Cu_Zn(0) + Ga_Zn(+1) + e⁻ → Cu_Zn–Ga_Zn(0)", "binding_eV": {"HSE06": 0.33}}], "between_neutral_defects_in_HSE06": {"binding_eV": {"HSE06": 0.33}, "with_their_carriers_in_the_crystal": ["Ga_Zn(+1)"]}, "further_apart_in_r2SCAN": {"charge": 0, "about": "Some pairings beyond nearest neighbours, on the nearest pair's kinds of site, each relaxed once at its spin, with no search. A negative energy means that it's bound more strongly.", "pairings": [{"sites_apart_Å": 4.56, "energy_above_the_nearest_pair_eV": {"r2SCAN": 0.2}}, {"sites_apart_Å": 4.56, "energy_above_the_nearest_pair_eV": {"r2SCAN": 0.21}}, {"sites_apart_Å": 4.56, "energy_above_the_nearest_pair_eV": {"r2SCAN": 0.23}}]}}, "stable_charges_in_HSE06": [1, 0], "charge_transition_levels": [{"transition": "(+1/0)", "above_valence_band_eV": {"HSE06": 2.29, "PBE0": 2.66, "r2SCAN": 1.2, "r2SCAN_in_the_large_cell": 1.2}, "below_conduction_band_in_HSE06_eV": 0.24}], "parts_alone": {"Cu_Zn": {"stable_charges_in_HSE06": [1, 0], "charge_transition_levels": [{"transition": "(+1/0)", "above_valence_band_eV": {"HSE06": 0.2, "PBE0": 0.55, "r2SCAN": 0.05, "r2SCAN_in_the_large_cell": 0.06}, "below_conduction_band_in_HSE06_eV": 2.33}], "levels_at_or_just_beyond_an_edge_in_HSE06": [{"transition": "(0/-1)", "above_valence_band_eV": {"HSE06": 2.79, "PBE0": 3.16, "r2SCAN": 1.64, "r2SCAN_in_the_large_cell": 1.6}, "below_conduction_band_in_HSE06_eV": -0.26, "below_conduction_band_in_PBE0_eV": 0.05}]}, "Ga_Zn": {"stable_charges_in_HSE06": [1], "charge_transition_levels": []}}, "states": [{"method": "HSE06", "charge": 2, "stable_for_fermi_levels_eV": null, "net_spin_μB": 2, "structure": "One Cu lies on a 4-fold site of Zn, with 4 O at 1.86 to 1.99 Å. One Ga lies on a 4-fold site of Zn, with 4 O at 1.85 to 1.87 Å. Those two atoms are 3.27 Å apart. Its largest moments, in μB, are 1.00 on Cu, 0.28 on O, 0.28 on O and 0.24 on O.", "energy_eV": {"HSE06": -3770.288}, "of_which_Kumagai_Oba_correction_eV": 0.806}, {"method": "HSE06", "charge": 1, "stable_for_fermi_levels_eV": [0.0, 2.29], "net_spin_μB": 1, "structure": "One Cu lies on a 4-fold site of Zn, with 4 O at 1.91 to 2.20 Å. One Ga lies on a 4-fold site of Zn, with 4 O at 1.84 to 1.87 Å. Those two atoms are 3.37 Å apart. Its largest moments, in μB, are 0.79 on Cu.", "energy_eV": {"HSE06": -3770.576}, "of_which_Kumagai_Oba_correction_eV": 0.221, "nearest_atoms": ["Cu 0.88 -1.44 0.01", "Ga -0.88 1.44 -0.01", "O -0.90 -0.31 -0.60", "O 0.64 2.34 -0.59", "O -2.41 2.34 -0.58", "O -0.88 1.44 1.86", "O 0.77 -1.36 1.92", "O 0.69 -3.25 -0.59", "O 2.36 -0.37 -0.59"]}, {"method": "HSE06", "charge": 0, "stable_for_fermi_levels_eV": [2.29, 2.53], "net_spin_μB": 0, "structure": "One Cu lies 0.35 Å from a 4-fold site of Zn, with 4 O at 1.97 to 2.43 Å. One Ga lies on a 4-fold site of Zn, with 4 O at 1.82 to 1.88 Å. Those two atoms are 3.54 Å apart.", "energy_eV": {"HSE06": -3768.29}, "of_which_Kumagai_Oba_correction_eV": 0, "nearest_atoms": ["Cu -1.77 -0.01 0.09", "Ga 1.77 0.01 -0.09", "O 0.33 -0.93 -0.71", "O 1.79 1.78 -0.68", "O 1.79 0.02 1.78", "O 3.33 -0.85 -0.67", "O -3.20 -1.00 -0.80", "O -1.43 0.04 2.06", "O -1.45 1.93 -0.72"]}], "search": {"charges_tried": [-2, -1, 0, 1, 2, 3], "r2SCAN_relaxations_in_the_small_cell": 306, "r2SCAN_relaxations_in_the_main_cell": 28, "HSE06_relaxations": 10}, "host_crystal": {"lattice": "relaxed in r²SCAN", "primitive_cell_Å": ["3.2351 0.0000 0.0000", "-1.6176 2.8017 0.0000", "0.0000 0.0000 5.2112"], "atoms_Å": ["Zn 0.0000 1.8678 5.2096", "Zn 1.6176 0.9339 2.6040", "O 0.0000 1.8678 1.9767", "O 1.6176 0.9339 4.5823"], "static_permittivity_in_r2SCAN_xx_yy_zz": [8.8, 8.8, 9.7], "supercells": {"small": {"atoms": 72, "nearest_image_Å": 10}, "main": {"atoms": 140, "nearest_image_Å": 12.4, "matrix": [[2, 4, -1], [1, -3, -1], [-4, -3, -1]], "k_point": [0.23, -0.23, 0.25]}, "large": {"atoms": 280, "nearest_image_Å": 16}}}, "run_times": ["search of many r²SCAN relaxations, four at a time, in the small cell, 9 runs (72 atoms): 346 to 1,757 s each on 16 vCPUs (AMD EPYC).", "r²SCAN relaxation, in the main cell, 33 runs: 40 to 228 s each on 8 vCPUs (AMD EPYC).", "HSE06 band edges, in the primitive cell (4 atoms): 8 s on 32 vCPUs (AMD EPYC).", "r²SCAN band edges, in the primitive cell, 2 runs (4 atoms): 5 to 10 s each on 32 vCPUs (AMD EPYC).", "HSE06 relaxation, in the main cell, 11 runs: 5 to 32 s each on one H100.", "r²SCAN relaxation, in the large cell: 57 s on 32 vCPUs (AMD EPYC).", "r²SCAN relaxation, in the large cell, 2 runs: 6 to 9 s each on one H100.", "PBE0 relaxation, in the main cell, 3 runs: 5 to 12 s each on one H100.", "PBE0 band edges, in the primitive cell (4 atoms): 7 s on 32 vCPUs (AMD EPYC)."]}